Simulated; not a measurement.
{"material": "amorphous SiO₂/largely crystalline HfO₂ with an oxide layer of 75% Mo and 25% Pa", "family": "dipole layers between amorphous silica and largely crystalline hafnia", "design": {"dopant": "Pa", "codopant": "Mo", "share": 75}, "added_cations_1e14_per_cm2": {"Mo": 5.44, "Pa": 1.81}, "method": "Learned potentials made this structure. NEP89 quenched the two films, and PET-MAD relaxed them, and then, with every mass set to 25 u, melted the middle of the stack at 5000 K, held it at 3200 K for 4.5 ps, cooled it to 1400 K in 9 ps and then to 100 K, and relaxed it. r²SCAN at 500 eV (PAW, Γ point, dipole correction) then relaxed it for up to 12 steps, towards 0.12 eV/Å. Atoms tagged 0 stayed where the potentials put them, and those tagged 2 moved as one body. The undoped stacks' and crystalline oxides' values were calculated beforehand in the DFT code, with the same PAW files. A threshold shift is the vacuum step of a blank, which is the same stack with a layer of HfO₂, less this stack's.", "check_against_measurements": "This method missed its check: for six elements, differences between mean shifts were 0.32 V off, where 0.25 was allowed and predicting no change gives 0.44. That supports a large change's direction, and not its size. The other quantities are unchecked. No measured shift was compared for Mo. No measured shift was compared for Pa.", "limits": "There is no silicon channel, gate metal or fixed charge, and the layer was put at the interface by hand. The potentials have no explicit long-range electrostatics. PET-MAD's energies favour large dipoles more than r²SCAN's do, so it probably exaggerates differences between layers. The slab's free faces can set its gap. The melt's height is fixed by an assumed volume for each oxide, which the added thickness mostly repeats.", "note": "This is one small glass. Its step scatters from glass to glass by 0.6 to 1.2 V, depending on the layer, so only the mean of many is a prediction. A state's shares are as the DFT code divides it among the atoms, and another division would give other shares.", "zero_of_the_shifts": "The blank only adds HfO₂ to HfO₂, which should shift nothing, yet its vacuum step lies 0.26 ± 0.05 V from that of the stack with no layer, for an unknown cause. So the zero of these shifts is unsure by about that much, and those from the blank were mostly more negative than the measured ones. This layer's mean shift is negative from the blank and positive from the stack with no layer, so the calculation doesn't show which way it moves a threshold.", "threshold_shift_of_all_cells_V": {"mean": -0.238, "standard_error": 0.08, "cells": 124, "mean_from_the_stack_with_no_layer": 0.026}, "r2SCAN": {"vacuum_step_hafnia_less_silica_eV": -2.004, "slab_gap_eV": 2.164, "highest_filled_state_shares": {"Si": 0.0, "O": 0.96, "Hf": 0.01, "Pa": 0.02, "Mo": 0.02}, "lowest_empty_state_shares": {"Si": 0.0, "O": 0.35, "Hf": 0.04, "Pa": 0.02, "Mo": 0.59}, "threshold_shift_V": -0.3, "largest_force_left_eV_per_angstrom": 0.1, "dopants": {"Mo": {"effective_coordination_number": 4.23, "oxygen_bond_angstrom": 1.813, "share_of_its_oxygens_on_Si": 0.18, "share_of_its_oxygens_on_Hf": 0.5}, "Pa": {"effective_coordination_number": 5.59, "oxygen_bond_angstrom": 2.184, "share_of_its_oxygens_on_Si": 0.25, "share_of_its_oxygens_on_Hf": 0.42}}, "Si_O_Si_bridges": 44, "oxygens_on_one_Si": 8, "O_O_bonds": 0}, "structure_from_the_learned_potentials": {"cell_angstrom": [10.5, 10.5, 30.0], "elements": "Si O Si Si Si O O Si O O Si O O O O O Si O Si O O O O Si O Si Si O O O O Si O O O Si Si Si O O O Si Si Si Si O Si O O O O O O Si O O Si O O O O O O O O O Si O O Si O O Hf Hf O O O O Hf O Hf O O O O O O O Hf O O O O Hf Hf O O O Hf Hf O O Hf Hf O O O Hf O O O O O O O Hf Hf O Hf O O O O O O O O Hf O Hf O Hf Hf O O Hf O Hf O Hf O Hf Hf O O Pa O O Mo O O O Mo O O O O O Mo O O O Mo Mo Mo O O O Pa O O O O O O", "tags": "0001010000011000011101010110001101000011101101101010110000110100111010112122212111221112112122221221222122112211222122111122111212112112212211111111111111111111111111111111111", "positions_angstrom": [[4.517, 4.554, 6.015], [3.075, 4.313, 6.708], [4.161, 9.939, 6.032], [6.847, 8.48, 12.286], [8.043, 7.101, 6.097], [4.073, 0.811, 10.098], [4.951, 3.144, 5.358], [3.866, 0.668, 8.513], [1.1, 3.578, 8.375], [8.564, 9.489, 8.463], [5.426, 1.963, 6.375], [9.581, 0.241, 10.614], [8.576, 3.813, 12.828], [9.339, 2.092, 8.103], [1.422, 2.11, 6.267], [8.844, 5.83, 5.501], [1.598, 0.598, 6.848], [5.408, 9.018, 12.823], [3.098, 1.257, 11.337], [7.306, 9.41, 10.994], [9.036, 8.365, 6.159], [7.447, 4.653, 10.639], [6.899, 2.22, 6.941], [2.326, 3.724, 15.038], [2.257, 0.732, 8.326], [6.209, 5.639, 10.948], [8.699, 9.465, 10.121], [7.51, 6.721, 7.595], [4.508, 1.939, 7.729], [8.569, 0.456, 6.206], [9.778, 5.651, 11.386], [10.256, 7.156, 11.582], [5.689, 4.797, 7.122], [2.792, 5.498, 11.941], [2.621, 10.382, 5.812], [6.006, 6.187, 7.894], [9.541, 4.578, 6.216], [8.461, 1.982, 6.722], [3.76, 8.044, 11.077], [5.663, 6.049, 9.47], [10.31, 7.373, 13.189], [9.264, 9.726, 6.996], [2.622, 7.088, 11.774], [3.755, 4.25, 12.394], [1.624, 3.633, 6.822], [0.922, 3.685, 14.143], [0.149, 0.687, 11.758], [5.227, 0.574, 5.56], [6.694, 6.946, 11.756], [0.638, 4.596, 5.957], [2.742, 8.04, 13.197], [5.017, 7.252, 7.173], [1.514, 1.192, 11.032], [3.877, 9.047, 12.409], [9.304, 4.631, 7.85], [4.519, 5.859, 5.024], [5.155, 7.275, 5.546], [0.322, 10.137, 7.041], [7.275, 1.543, 17.34], [1.254, 7.323, 10.999], [6.736, 7.377, 5.163], [9.326, 1.772, 15.257], [4.384, 8.617, 5.125], [4.37, 9.854, 7.671], [6.373, 10.376, 15.188], [9.398, 8.092, 10.606], [8.867, 4.352, 11.315], [8.979, 3.137, 5.7], [7.252, 7.897, 21.252], [10.008, 3.449, 8.735], [3.453, 2.785, 11.756], [9.695, 3.385, 10.306], [3.776, 2.915, 23.456], [1.846, 6.343, 20.751], [9.02, 1.504, 22.971], [3.779, 1.542, 24.93], [2.029, 4.032, 23.154], [8.439, 6.754, 16.448], [0.278, 2.918, 23.452], [9.011, 2.909, 19.494], [3.914, 3.854, 19.541], [0.18, 1.937, 17.686], [5.525, 1.504, 22.97], [3.774, 6.802, 24.901], [5.963, 7.777, 15.705], [0.326, 7.812, 21.298], [5.521, 5.115, 19.39], [2.032, 9.289, 23.142], [7.228, 3.98, 19.671], [0.452, 9.951, 12.749], [7.277, 4.363, 24.975], [3.668, 5.39, 21.013], [3.774, 4.36, 24.976], [0.28, 8.172, 23.422], [5.525, 5.51, 24.54], [9.025, 4.029, 23.16], [9.032, 0.082, 19.173], [3.783, 9.598, 24.96], [9.03, 0.248, 24.548], [8.991, 6.522, 20.801], [5.525, 4.03, 23.164], [0.279, 4.363, 24.969], [7.28, 8.169, 23.426], [7.351, 9.18, 19.482], [0.276, 6.802, 24.894], [5.522, 6.757, 22.948], [5.664, 2.561, 19.383], [0.471, 3.476, 19.16], [5.534, 9.287, 23.145], [2.029, 6.762, 22.944], [2.167, 10.033, 19.624], [2.13, 4.886, 16.125], [7.274, 1.544, 24.932], [0.281, 9.6, 24.96], [0.279, 1.544, 24.921], [9.059, 1.357, 20.845], [3.781, 8.17, 23.424], [7.274, 6.803, 24.903], [5.635, 1.264, 20.904], [3.657, 7.937, 21.047], [5.736, 2.67, 15.294], [4.365, 0.958, 17.061], [9.021, 6.759, 22.945], [7.284, 9.599, 24.966], [7.281, 2.641, 21.358], [0.14, 5.241, 20.648], [3.93, 0.09, 21.106], [2.029, 5.51, 24.533], [7.282, 5.347, 21.202], [7.274, 2.916, 23.457], [0.447, 2.587, 21.163], [5.496, 6.494, 20.843], [9.027, 5.51, 24.535], [10.442, 4.896, 17.672], [3.559, 6.689, 17.399], [5.532, 0.248, 24.549], [2.033, 1.506, 22.969], [9.044, 0.533, 17.114], [9.029, 9.287, 23.143], [2.032, 0.248, 24.546], [0.428, 9.863, 17.611], [2.081, 1.138, 20.931], [0.24, 9.163, 19.544], [9.046, 8.021, 19.424], [10.125, 1.861, 12.745], [2.112, 0.745, 17.184], [5.554, 7.945, 19.383], [0.227, 0.092, 21.042], [5.579, 2.299, 16.92], [3.57, 9.16, 17.954], [5.197, 4.77, 11.879], [7.355, 0.118, 20.999], [1.95, 6.267, 17.377], [3.511, 4.08, 13.991], [3.803, 2.637, 21.285], [1.099, 7.373, 16.273], [1.433, 7.364, 19.004], [9.279, 9.671, 15.516], [9.698, 3.069, 14.157], [9.139, 4.328, 15.374], [5.538, 10.373, 19.299], [7.256, 4.144, 17.399], [8.688, 5.204, 17.104], [7.179, 8.93, 15.501], [4.085, 9.244, 19.59], [2.274, 2.275, 19.2], [2.38, 2.311, 15.771], [4.401, 3.591, 17.516], [0.535, 8.844, 14.547], [2.141, 4.879, 19.01], [1.922, 10.145, 15.37], [8.414, 5.579, 19.004], [3.391, 0.083, 12.433], [7.763, 8.539, 13.617], [7.627, 9.357, 17.401]]}, "structure_after_r2SCAN": {"cell_angstrom": [10.5, 10.5, 30.0], "elements": "Si O Si Si Si O O Si O O Si O O O O O Si O Si O O O O Si O Si Si O O O O Si O O O Si Si Si O O O Si Si Si Si O Si O O O O O O Si O O Si O O O O O O O O O Si O O Si O O Hf Hf O O O O Hf O Hf O O O O O O O Hf O O O O Hf Hf O O O Hf Hf O O Hf Hf O O O Hf O O O O O O O Hf Hf O Hf O O O O O O O O Hf O Hf O Hf Hf O O Hf O Hf O Hf O Hf Hf O O Pa O O Mo O O O Mo O O O O O Mo O O O Mo Mo Mo O O O Pa O O O O O O", "tags": "0001010000011000011101010110001101000011101101101010110000110100111010112122212111221112112122221221222122112211222122111122111212112112212211111111111111111111111111111111111", "positions_angstrom": [[4.517, 4.554, 6.015], [3.075, 4.313, 6.708], [4.161, 9.939, 6.032], [7.005, 8.608, 12.231], [8.043, 7.101, 6.097], [4.179, 0.845, 10.067], [4.951, 3.144, 5.358], [3.866, 0.668, 8.513], [1.1, 3.578, 8.375], [8.564, 9.489, 8.463], [5.426, 1.963, 6.375], [9.778, 0.288, 10.497], [8.76, 3.997, 12.733], [9.339, 2.092, 8.103], [1.422, 2.11, 6.267], [8.844, 5.83, 5.501], [1.598, 0.598, 6.848], [5.606, 9.202, 12.814], [3.261, 1.415, 11.283], [7.468, 9.532, 10.958], [9.036, 8.365, 6.159], [7.754, 4.988, 10.486], [6.899, 2.22, 6.941], [2.658, 3.807, 14.768], [2.257, 0.732, 8.326], [6.408, 5.772, 10.873], [8.844, 9.519, 10.084], [7.51, 6.721, 7.595], [4.508, 1.939, 7.729], [8.569, 0.456, 6.206], [10.156, 5.714, 11.3], [10.546, 7.256, 11.485], [5.689, 4.797, 7.122], [3.207, 5.728, 11.713], [2.621, 10.382, 5.812], [6.006, 6.187, 7.894], [9.541, 4.578, 6.216], [8.461, 1.982, 6.722], [3.985, 8.365, 10.942], [5.682, 6.102, 9.468], [10.666, 7.472, 13.088], [9.264, 9.726, 6.996], [2.91, 7.304, 11.589], [4.049, 4.404, 12.204], [1.624, 3.633, 6.822], [1.288, 3.76, 13.82], [0.336, 0.766, 11.631], [5.227, 0.574, 5.56], [6.75, 7.094, 11.713], [0.638, 4.596, 5.957], [2.984, 8.191, 13.057], [5.017, 7.252, 7.173], [1.684, 1.355, 10.958], [4.093, 9.271, 12.339], [9.304, 4.631, 7.85], [4.519, 5.859, 5.024], [5.155, 7.275, 5.546], [0.322, 10.137, 7.041], [7.773, 1.747, 17.097], [1.516, 7.476, 10.838], [6.736, 7.377, 5.163], [9.657, 2.087, 15.137], [4.384, 8.617, 5.125], [4.37, 9.854, 7.671], [6.78, 10.561, 15.02], [9.562, 8.154, 10.589], [9.086, 4.538, 11.233], [8.979, 3.137, 5.7], [7.826, 8.063, 20.913], [10.008, 3.449, 8.735], [3.622, 2.962, 11.589], [9.766, 3.404, 10.308], [4.356, 3.092, 23.09], [2.399, 6.521, 20.406], [9.599, 1.681, 22.605], [4.358, 1.719, 24.564], [2.608, 4.209, 22.788], [8.887, 7.048, 16.164], [0.857, 3.095, 23.085], [9.564, 3.099, 19.142], [4.465, 4.045, 19.185], [0.75, 2.062, 17.4], [6.104, 1.681, 22.604], [4.354, 6.979, 24.535], [6.298, 8.009, 15.654], [0.922, 8.006, 20.936], [6.081, 5.298, 19.037], [2.611, 9.466, 22.776], [7.782, 4.165, 19.314], [0.713, 10.044, 12.603], [7.856, 4.54, 24.609], [4.231, 5.58, 20.65], [4.353, 4.537, 24.61], [0.859, 8.349, 23.056], [6.104, 5.687, 24.174], [9.604, 4.206, 22.793], [9.588, 0.258, 18.872], [4.362, 9.775, 24.594], [9.609, 0.425, 24.182], [9.549, 6.689, 20.449], [6.104, 4.207, 22.798], [0.858, 4.54, 24.603], [7.859, 8.346, 23.06], [7.908, 9.356, 19.204], [0.855, 6.979, 24.528], [6.102, 6.934, 22.582], [6.2, 2.754, 19.021], [1.018, 3.632, 18.78], [6.113, 9.464, 22.779], [2.608, 6.939, 22.578], [2.739, 10.259, 19.193], [2.453, 4.894, 15.922], [7.853, 1.721, 24.566], [0.86, 9.777, 24.594], [0.858, 1.72, 24.555], [9.626, 1.546, 20.494], [4.36, 8.347, 23.058], [7.853, 6.98, 24.537], [6.193, 1.448, 20.539], [4.196, 8.131, 20.657], [6.3, 2.848, 14.982], [4.833, 1.202, 16.768], [9.6, 6.936, 22.579], [7.863, 9.776, 24.6], [7.837, 2.818, 20.986], [0.688, 5.434, 20.307], [4.477, 0.257, 20.741], [2.608, 5.687, 24.167], [7.837, 5.51, 20.876], [7.853, 3.093, 23.091], [1.016, 2.774, 20.787], [6.078, 6.657, 20.486], [9.606, 5.687, 24.169], [10.895, 5.115, 17.409], [4.034, 6.8, 16.888], [6.111, 0.425, 24.183], [2.612, 1.683, 22.603], [9.525, 0.733, 16.832], [9.608, 9.464, 22.777], [2.612, 0.425, 24.18], [0.923, 9.989, 17.234], [2.647, 1.337, 20.554], [0.802, 9.338, 19.197], [9.621, 8.214, 19.102], [10.262, 1.943, 12.596], [2.66, 0.833, 16.862], [6.128, 8.128, 19.057], [0.814, 0.283, 20.684], [6.109, 2.506, 16.61], [4.171, 9.282, 17.602], [5.555, 4.742, 11.777], [7.914, 0.304, 20.69], [2.434, 6.383, 17.062], [3.85, 4.283, 13.797], [4.377, 2.814, 20.927], [1.495, 7.424, 15.963], [2.017, 7.542, 18.645], [9.673, 9.946, 15.207], [10.019, 3.259, 13.923], [9.654, 4.668, 15.09], [6.102, 10.553, 18.95], [7.783, 4.358, 17.049], [9.177, 5.468, 16.766], [7.547, 9.092, 15.332], [4.648, 9.42, 19.247], [2.861, 2.466, 18.827], [2.793, 2.36, 15.406], [4.95, 3.822, 17.156], [0.891, 8.96, 14.412], [2.674, 5.065, 18.678], [2.4, 10.211, 15.088], [8.895, 5.813, 18.685], [3.591, 0.301, 12.43], [8.025, 8.602, 13.482], [8.147, 9.566, 17.151]]}, "run_times": ["melt and quench of 2 cells with the learned potential PET-MAD, 64 runs (175 atoms): 2,319 to 5,600 s each on 4 vCPUs (AMD EPYC, Intel Xeon).", "r²SCAN relaxation, 127 runs (175 atoms): 278 to 2,631 s each on 16 vCPUs (AMD EPYC, Intel Xeon).", "HSE06 single point, 4 runs (175 atoms): 526 to 1,227 s each on 16 vCPUs (AMD EPYC, Intel Xeon)."]}